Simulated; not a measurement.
{"formula": "Na2VF5", "space_group": "C2/c", "property": "orbital make-up of the electronic states", "method": {"name": "r²SCAN+U (U = 1 eV on V), with Löwdin's projections of the states", "program": "our DFT code", "known_error": "In our tests on eleven compounds of Cr to Ni, VASP's U, which acts on other orbitals than our DFT code's, gave the d states 1 to 9 points more of the valence edge, in one made the lowest empty state another band's, and moved the d states' centre up by up to 0.4 eV and the anion's p down by up to 0.6 in the five where those were compared, while another choice of orbitals often changes a share by 10 to 60% of itself."}, "notes": ["Our DFT code projects the states on free atoms' orbitals, made orthogonal by Löwdin's method, and our own script averages over energy, so counts and shares are approximate.", "A shell's centre is the mean energy of the middle 80% of its filled states, over all its element's atoms, and its marks are the means around their 10% and 90% points. Its count includes its share of the bonds, so a formally empty shell has one too.", "What a shell has below the lowest energy that is counted, as in the 2s bands of N, O and F, is left out, so its count can be short.", "Energies are from the valence-band top, and states are counted down to −12 eV. A shell may have gaps between its marks, so its centre is a mean and needn't be a level. Weight in a distant band can pull a mark far out, and the centre too.", "The U lowers the filled states of the shell that it acts on and raises the empty ones, so these figures depend on its size.", "The shares of the highest filled and the lowest empty state are means over any states that are degenerate with them. Those within 0.3 eV can differ, since a flatter band nearby can outweigh that state.", "The rest of the states lies in shells that aren't named, such as most elements' outer s, or in no orbital, as between the atoms. Most metals' empty p shells aren't projected on, so their neighbours' counts and shares take in part of that weight.", "The remaining notes are on the crystal's structure and ground state.", "In our tests on five chlorides and bromides, the gap in r²SCAN with a U was up to 1.5 eV too narrow. We have tested no fluoride, whose gap may be several eV too narrow.", "r²SCAN+U can choose the wrong magnetic order, or give one to a crystal that really has none."], "caution": "The crystal's structure or ground state is in some doubt; see the notes after the results.", "values": {"filled_shells": {"V 3d": {"electrons_per_atom": 2.9, "centre_eV": -2.29, "lower_mark_eV": -5.8, "upper_mark_eV": 0.0}, "F 2p": {"electrons_per_atom": 5.7, "centre_eV": -4.59, "lower_mark_eV": -5.8, "upper_mark_eV": -3.6}}, "shares_within_0.3_eV_of_the_valence_band_top_percent": {"V 3d": 81, "F 2p": 17, "the rest": 2}, "shares_within_0.3_eV_of_the_conduction_band_bottom_percent": {"V 3d": 87, "F 2p": 12, "the rest": 2}, "shares_of_the_highest_filled_state_percent": {"V 3d": 80, "F 2p": 18, "the rest": 1}, "shares_of_the_lowest_empty_state_percent": {"V 3d": 87, "F 2p": 11, "the rest": 2}}, "structure": {"cell": {"a": 11.546, "b": 5.366, "c": 7.445, "beta": 113.45}, "sites": [["Na", "8f", 0.1403, 0.4928, 0.2625], ["V", "4a", 0, 0, 0], ["F", "4e", 0, 0.1558, 0.25], ["F", "8f", 0.0733, 0.305, 0.9634], ["F", "8f", 0.1636, 0.1411, 0.6348]], "relaxed_in": "r²SCAN+U (U = 1 eV on V)", "starting_structure": "a calculated one from the Alexandria database"}, "ground_state": {"method": "r²SCAN+U", "program": "our DFT code", "energy_above_hull_meV_per_atom": 2, "magnetic_order": "antiferromagnetic"}, "notes_on_the_results": {"notes": ["The remaining notes are on the crystal's structure and ground state.", "The electrons with a U may settle in several states, and this is the lowest that a search found in this cell."]}, "run_times": {"this_property": ["Our DFT code, r²SCAN+U single point with density of states (16 atoms, 144 k-points, 1,152-point k-mesh for the density of states, spin-polarised): 4.5 min on 16 vCPUs (Intel Xeon)."]}}